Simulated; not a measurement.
{"formula": "Fe9Se8", "space_group": "P4mm", "property": "magnetic ground state among collinear orders", "method": {"name": "r²SCAN", "program": "dft", "known_error": "On metals of V to Ni other than oxides and halides in our tests, it told rightly whether a magnet has a net moment or is an antiferromagnet in 82 of 96, made strong magnets' net moments 14% too large on average, and gave moments to 13 of 22 that have no magnetic order. Its competing phases and elements may have used any of our builds. Put on one zero, their energies agreed within 0.13 meV per atom in nine of ten, but about one magnetic run in fifty ended in another state."}, "notes": ["The moments are spins alone, and a site's is that within a sphere whose radius is about 0.4 of its atom's shortest bond.", "A label such as Fe1 counts that element's sites, in the structure's order.", "Plain r²SCAN's moments in the antiferromagnetic metals that we tested were about right where the measured ones are large, but 1 to 2 μB too high where those are about 2 μB or less. Plain r²SCAN also gives moments, small or large, to many metals that have no magnetic order.", "In square sheets of Fe in tetrahedra, r²SCAN gives moments that are too large, and often a gap. Real crystals with such sheets are mostly metals, with smaller moments or, as in FeSe and LiFeAs, no magnetic order.", "r²SCAN puts the magnetic metals Cr, Fe and Co too low in energy beside many of their compounds, so this crystal's energy above the hull may be too high."], "caution": "Some of these results are doubtful; see the notes after them.", "values": {"magnetic_order": "antiferromagnetic", "kind_of_order_is_decided_in_this_method": false, "net_moment_μB_per_formula_unit": 0.0, "site_moments_μB": {"Fe1": [2.97, -2.97], "Fe2": [2.98, -2.98], "Fe3": [3.17, -3.17], "Se1": [0.13, -0.13], "Se2": [0.18, -0.18], "Se3": [0.04, -0.04]}, "list_of_orders": [{"order": "the ground state's order (spins opposed in none of the Fe2–Fe2 pairs at 2.51 Å, none of the Fe3–Fe3 pairs at 2.58 Å, all of the Fe2–Fe3 pairs at 2.87 Å and all of the Fe1–Fe2 pairs at 4.66 Å)", "energy_meV_per_magnetic_atom": -156}, {"order": "spins opposed in none of the Fe2–Fe2 pairs at 2.51 Å, none of the Fe3–Fe3 pairs at 2.58 Å, all of the Fe2–Fe3 pairs at 2.87 Å and none of the Fe1–Fe2 pairs at 4.66 Å", "energy_meV_per_magnetic_atom": -152}, {"order": "spins opposed in none of the Fe2–Fe2 pairs at 2.51 Å, none of the Fe3–Fe3 pairs at 2.58 Å, half of the Fe2–Fe3 pairs at 2.87 Å and all of the Fe1–Fe2 pairs at 4.66 Å", "energy_meV_per_magnetic_atom": -127}, {"order": "parallel spins", "energy_meV_per_magnetic_atom": 0}, {"order": "spins opposed in all of the Fe2–Fe2 pairs at 2.51 Å, none of the Fe3–Fe3 pairs at 2.58 Å, half of the Fe2–Fe3 pairs at 2.87 Å and half of the Fe1–Fe2 pairs at 4.66 Å", "energy_meV_per_magnetic_atom": 41}]}, "structure": {"cell": {"a": 7.678, "c": 5.931}, "sites": [["Fe", "1a", 0, 0, 0], ["Fe", "4e", 0.2354, 0, 0.2861], ["Fe", "4f", 0.2633, 0.5, 0.2778], ["Se", "1a", 0, 0, 0.5778], ["Se", "1b", 0.5, 0.5, 0.5627], ["Se", "2c", 0.5, 0, 0.5201], ["Se", "4d", 0.25, 0.25, 0.0237]], "relaxed_in": "r²SCAN", "starting_structure": "a calculated one from the Materials Project"}, "ground_state": {"method": "r²SCAN", "program": "dft", "energy_above_hull_meV_per_atom": 37}, "notes_on_the_results": {"notes": ["By their coarse meshes of k-points, the list's energies can be several meV off.", "The magnetic order is undecided, since the lowest states are too close to rank with confidence. One of them has a net moment of 2.0 μB per formula unit, and the values are for another. Spins are parallel out to 2.57 Å, and opposed in all of the Fe2–Fe3 pairs at 2.87 Å and in none of the Fe2–Fe2 pairs at 3.61 Å.", "This is the lowest state found from 68 collinear starts. The list's distances and energies, per Fe, are from rougher runs with fewer k-points, on the structure relaxed from parallel spins. With the two compared states relaxed and with the full k-points, this state lies 172 meV per Fe below parallel spins. The list leaves out further states, from −115 up."]}}